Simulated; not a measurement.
{"formula": "Ca2Fe2O5", "space_group": "Pbam", "property": "altermagnetism and spin splitting", "method": {"name": "r²SCAN+U (U = 2.5 eV on Fe)", "program": "dft", "known_error": "Its classing of a given order agreed with a second analysis for all 137 antiferromagnets in our tests, so it is as sure as the calculated order and structure."}, "notes": ["The remaining notes are on the crystal's structure and ground state.", "In our tests on oxides, the gap in r²SCAN with a U missed measured ones by 0.5 eV on average, and was about as often too wide as too narrow.", "r²SCAN+U can choose the wrong magnetic order, or give one to a crystal that really has none."], "structure": {"cell": {"a": 5.365, "b": 10.072, "c": 3.967}, "sites": [["Ca", "4g", 0.2233, 0.1167, 0], ["Fe", "4h", 0.2469, 0.3614, 0.5], ["O", "2b", 0, 0, 0.5], ["O", "4g", 0.2208, 0.3832, 0], ["O", "4h", 0.0982, 0.6939, 0.5]], "relaxed_in": "r²SCAN+U (U = 2.5 eV on Fe)", "starting_structure": "a calculated one from the Alexandria database"}, "values": {"is_altermagnet": false, "largest_spin_moment_within_a_sphere_μB": 3.73, "best_other_order_less_best_altermagnet_meV_per_magnetic_atom": -144}, "measured": ["Measured on Ca2Fe2O5 (Pnma): ordered moment 4.5 μB (for Fe, 4.2 K)."], "ground_state": {"method": "r²SCAN+U", "program": "dft", "energy_above_hull_meV_per_atom": 40, "magnetic_order": "antiferromagnetic"}, "notes_on_the_results": {"notes": ["In the calculated order, spins are opposed in all of the Fe–Fe pairs at 3.50 Å and in all at 3.85 Å. The real crystal's pattern can be another.", "It isn't an altermagnet, since a translation takes one spin's atoms to the other's, which makes the two spins' bands the same at every k-point. Of the orders that were searched, the best altermagnet lies 144 meV per Fe higher. That compares the best order of each sort on the structure and k-points of the search's rougher runs, and so leaves out what each gains by relaxing.", "The remaining notes are on the crystal's structure and ground state.", "The crystal lies 40 meV per atom above another structure of this formula, a measured one (COD 7229416) in space group Pnma."]}}